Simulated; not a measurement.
{"formula": "Ba2GaSbAs", "space_group": "P2_1/m", "property": "orbital make-up of the electronic states", "method": {"name": "r²SCAN+rVV10, with Löwdin's projections of the states", "program": "our DFT code", "known_error": "In our tests on 61 crystals, our DFT code and VASP agreed within 0.05 eV on a centre and 1 point on a share nine times in ten, but another choice of orbitals often changes a share by 10 to 60% of itself, and typically moves a centre by 0.1 eV, or by 0.3 for an early metal's d and 0.7 for a metal's p."}, "notes": ["Our DFT code projects the states on free atoms' orbitals, made orthogonal by Löwdin's method, and our own script averages over energy, so counts and shares are approximate.", "A shell's centre is the mean energy of the middle 80% of its filled states, over all its element's atoms, and its marks are the means around their 10% and 90% points. Its count includes its share of the bonds, so a formally empty shell has one too.", "Energies are from the Fermi level, and states are counted down to −17 eV. A shell may have gaps between its marks, so its centre is a mean and needn't be a level. Weight in a distant band can pull a mark far out, and the centre too.", "Densities of states are of both spins, and are converged to about 5%, except beside narrow peaks and in dips. Those at the Fermi level are averaged over about 0.1 eV, so beside a steep edge they take in its tail.", "The rest of the states lies in shells that aren't named, such as most elements' outer s, or in no orbital, as between the atoms. Most metals' empty p shells aren't projected on, so their neighbours' counts and shares take in part of that weight.", "The empty d shell of Ba is projected on for the shares, and not for the counts.", "The d shell of Ba is wide enough to take in part of the neighbours' states, so its weight at the Fermi level can be too high.", "These states are calculated without spin–orbit coupling, which would split Ba 5p and Sb 5p."], "values": {"filled_shells": {"Ba 5p": {"electrons_per_atom": 6.0, "centre_eV": -13.92, "lower_mark_eV": -14.2, "upper_mark_eV": -13.3}, "Ga 4s": {"electrons_per_atom": 1.3, "centre_eV": -6.95, "lower_mark_eV": -10.8, "upper_mark_eV": -3.8}, "Ga 4p": {"electrons_per_atom": 2.4, "centre_eV": null, "lower_mark_eV": null, "upper_mark_eV": -0.4}, "Sb 5s": {"electrons_per_atom": 1.6, "centre_eV": -9.38, "lower_mark_eV": -10.4, "upper_mark_eV": -5.7}, "Sb 5p": {"electrons_per_atom": 4.0, "centre_eV": -2.51, "lower_mark_eV": -5.1, "upper_mark_eV": -1.4}, "As 4s": {"electrons_per_atom": 1.7, "centre_eV": -10.27, "lower_mark_eV": -12.5, "upper_mark_eV": -7.0}, "As 4p": {"electrons_per_atom": 4.5, "centre_eV": -2.12, "lower_mark_eV": -5.1, "upper_mark_eV": -1.2}}, "states_at_the_fermi_level_per_eV_per_atom": 0.42, "mean_states_per_eV_per_atom_in_ranges_from_the_fermi_level": {"−1.5 to 0 eV": 0.33, "−0.3 to 0 eV": 0.42, "0 to 0.3 eV": 0.42, "0 to 1.5 eV": 0.44}, "shares_at_the_fermi_level_percent": {"Ba 5d": 42, "Ga 4p": 22, "Sb 5p": 15, "As 4p": 9, "Ga 4s": 6, "Sb 5s": 2, "the rest": 4}, "states_at_the_fermi_level_per_eV_per_atom_of_its_element": {"Ba 5d": 0.44, "Ga 4s": 0.12, "Ga 4p": 0.46, "Sb 5s": 0.044, "Sb 5p": 0.31, "As 4s": 0.005, "As 4p": 0.19}}, "structure": {"cell": {"a": 7.658, "b": 4.573, "c": 10.308, "beta": 107.31}, "sites": [["Ba", "2e", 0.2092, 0.25, 0.4003], ["Ba", "2e", 0.2511, 0.25, 0.9767], ["Ga", "2e", 0.5164, 0.25, 0.7176], ["Sb", "2e", 0.6826, 0.25, 0.2948], ["As", "2e", 0.8342, 0.25, 0.8317]], "relaxed_in": "r²SCAN+rVV10", "starting_structure": "a calculated one from the Alexandria database"}, "ground_state": {"method": "r²SCAN+rVV10", "program": "our DFT code", "energy_above_hull_meV_per_atom": 87, "magnetic_order": "none"}, "notes_on_the_results": {"notes": ["Part of Ga 4p lies far down, among the s bands, which pull its lower mark down to −10.7 eV, and can pull its centre too, which comes out at −3.67 eV, so neither is given as a value.", "Within 1.5 eV of the Fermi level the density of states, per eV and atom and averaged over about 0.1 eV, is highest (0.94) at −1.40 eV. Unaveraged, it is under 0.002, as in a gap or a very light band, from about −0.78 to −0.53 eV."]}, "run_times": {"this_property": ["Our DFT code, r²SCAN+rVV10 single point with density of states, 2 runs (10 atoms, 160 k-points, 882-point k-mesh for the density of states): 53 to 59 s each on 16 vCPUs (AMD EPYC).", "Of these, the runs added for the analysis of the shells (methods run: r²SCAN+rVV10) used 14 vCPU-minutes.", "Of these, the runs added for the analysis of the Fermi level (methods run: r²SCAN+rVV10) used 16 vCPU-minutes.", "A calculation may also rest on runs that weren't added for it."]}}